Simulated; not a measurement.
{"formula": "C10H18CdN4O8", "space_group": "C2/m", "property": "band gap under pressure", "method": {"name": "r²SCAN+rVV10, from cells of slightly less and more volume with the shape and atoms relaxed, at 0 K", "program": "dft", "known_error": "In our tests of r²SCAN on nine mostly stiff crystals without moments, the gap's dE/d ln V was on average 1.0 eV from the measured one and its dE/dP 7 meV per GPa, though a soft crystal's error per GPa can be many times that."}, "notes": ["Its molecules, chains or layers are only weakly bound to one another, so the modulus, and any slope per GPa, is rough.", "The remaining notes are on the crystal's structure and ground state.", "In a crystal of molecules, the gap in r²SCAN+rVV10 was typically 35 to 45% narrower than by G₀W₀ in our tests."], "structure": {"cell": {"a": 15.171, "b": 7.017, "c": 7.296, "beta": 111.88}, "sites": [["N", "4i", 0.1376, 0, 0.2799], ["N", "4i", 0.2277, 0, 0.2834], ["H", "4i", 0.0838, 0, 0.5048], ["H", "4i", 0.2389, 0, 0.1521], ["H", "4i", 0.4083, 0, 0.3693], ["H", "8j", 0.0699, 0.3755, 0.4062], ["H", "8j", 0.0878, 0.3288, 0.932], ["H", "8j", 0.1268, 0.1556, 0.8502], ["Cd", "2a", 0, 0, 0], ["C", "4i", 0.1463, 0, 0.4676], ["C", "4i", 0.2426, 0, 0.5934], ["C", "4i", 0.2828, 0, 0.8092], ["C", "4i", 0.2931, 0, 0.4673], ["C", "4i", 0.3958, 0, 0.5068], ["O", "4i", 0.2256, 0, 0.9008], ["O", "4i", 0.3721, 0, 0.8955], ["O", "8j", 0.0677, 0.2146, 0.8469]], "relaxed_in": "r²SCAN+rVV10", "starting_structure": "a measured one from the Crystallography Open Database"}, "values": {"gap_slope_with_pressure_meV_per_GPa": -103, "gap_slope_with_log_volume_eV": 2.06, "least_direct_gap_slope_with_log_volume_eV": 1.6, "hydrostatic_bulk_modulus_GPa": 19.9}, "ground_state": {"method": "r²SCAN+rVV10", "program": "dft", "energy_above_hull_meV_per_atom": 132, "band_gap_eV": 4.54, "magnetic_order": "none"}, "notes_on_the_results": {"notes": ["With 2% less and more volume (steps of 0.02 in ln V), and the shape and atoms relaxed, the pressure changes by +0.43 and −0.37 GPa, which is a bulk modulus of 19.9 GPa. Each 1% of volume changes a by 0.26%, b by 0.73% and c by 0.06%, and the angles too.", "The r²SCAN+rVV10 gap changes by −42 meV when squeezed and by +40 meV when stretched, so dE/d ln V is 2.06 eV and dE/dP is −103.4 meV per GPa.", "The least direct gap changes by −33 meV when squeezed and by +31 meV when stretched, so its dE/d ln V is 1.60 eV and its dE/dP is −80.3 meV per GPa.", "The remaining notes are on the crystal's structure and ground state.", "The crystal's relaxation began in space group P-1 with 41 atoms in the primitive cell, and ended within 0.03 Å of the higher symmetry of space group C2/m."]}, "run_times": {"this_property": ["r²SCAN+rVV10 relaxation in a fixed cell, 11 runs (41 atoms, 120 k-points): from 26 s (1 step) to 2.1 min (8 steps) on 16 vCPUs (Intel Xeon), summing to 12 min.", "r²SCAN+rVV10 single point with band energies, 3 runs (41 atoms, 36 k-points, bands at 38 k-points): 11 to 14 s each on 16 vCPUs (Intel Xeon), summing to 39 s.", "Together these used 3.4 vCPU-hours."]}}